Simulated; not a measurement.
{"formula": "Ti", "space_group": "Cmcm", "property": "surface energy and work function", "of": {"face": "(0 1 0)", "termination": "Ti, with Ti at 1.28 Å and Ti at 2.74 Å beneath it as cut"}, "method": {"name": "r²SCAN on a slab", "program": "dft"}, "notes": ["The cut breaks 46.8 Ti–Ti (2.65 to 2.99 Å) bonds per nm², for the two new faces together.", "The slab is bare and stoichiometric. A learned potential (PET-OMat) chose its cut and starting positions, from which r²SCAN relaxed it."], "caution": "Some of these results are doubtful; see the notes after them.", "values": {"surface_energy_J_per_m2": null, "work_function_eV": null}, "structure": {"cell": {"a": 2.811, "b": 10.767, "c": 4.56}, "sites": [["Ti", "4c", 0, 0.0631, 0.25], ["Ti", "4c", 0, 0.3178, 0.25]], "relaxed_in": "r²SCAN", "starting_structure": "a calculated one from the Alexandria database", "slab": {"atoms": 12, "thickness_A": 16.2, "surface_cell": {"a": 2.81, "b": 4.56, "gamma": 90.0}}}, "ground_state": {"method": "r²SCAN", "program": "dft", "energy_above_hull_meV_per_atom": 29, "magnetic_order": "ferrimagnetic"}, "notes_on_the_results": {"notes": ["The slab, or the cell that it's set against, may not have kept the crystal's state of spins and orbitals. So its figures are unreliable, and none is given as a value.", "The remaining notes are on the crystal's structure and ground state.", "The crystal lies 29 meV per atom above another structure of this formula, one from the Materials Project in space group P6/mmm.", "DFT often gives a metal weak moments that the real one lacks, so this one's may not be real."], "on_the_method": {"known_error": "None applies, since it gives no value."}}, "run_times": {"this_property": ["The learned potential PET-OMat, first guess at the structure, which DFT may not use (4 atoms): 9 s on 4 vCPUs (AMD EPYC).", "The learned potential PET-OMat, screening and relaxations of candidate slabs, 4 runs (at most 96 atoms): from 16 s (1 face) to 60 s (13 faces) on 16 vCPUs, summing to 1.9 min.", "r²SCAN relaxation in a fixed cell, 4 runs (12 atoms, spin-polarised, cell with vacuum): from 30 s (104 k-points, 6 steps) to 2.1 min (91 k-points, 6 steps) on 16 vCPUs, summing to 4.0 min.", "r²SCAN single point, 7 runs (spin-polarised): from 22 s (12 atoms, 240 k-points, cell with vacuum) to 99 s (12 atoms, 200 k-points, cell with vacuum) on 16 vCPUs, summing to 5.5 min.", "Together these used 3.1 vCPU-hours.", "These runs were for 4 cuts of its faces together."]}}